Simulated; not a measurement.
{"formula": "TaNi5Rh2", "space_group": "Pbam", "property": "magnetic ground state among collinear orders", "method": {"name": "r²SCAN", "program": "dft", "known_error": "On metals of V to Ni other than oxides and halides in our tests, it told rightly whether a magnet has a net moment or is an antiferromagnet in 82 of 96, made strong magnets' net moments 14% too large on average, and gave moments to 13 of 22 that have no magnetic order. Its competing phases and elements may have used any of our builds. Put on one zero, their energies agreed within 0.13 meV per atom in nine of ten, but about one magnetic run in fifty ended in another state."}, "notes": ["The moments are spins alone, and a site's is that within a sphere whose radius is about 0.4 of its atom's shortest bond.", "A label such as Ni1 counts that element's sites, in the structure's order.", "The values with spin–orbit coupling rest on a further run, with no atom moved and the spins started along c. All the others leave it out.", "Moments that are too large can reverse the polarisation's sign, as they do in iron.", "In our tests r²SCAN made most magnetic metals' net moments too large, a few by over half. A weak moment can be several times too large, and even a large one may not be real."], "caution": "Some of these results are doubtful; see the notes after them.", "values": {"magnetic_order": "ferromagnetic", "kind_of_order_is_decided_in_this_method": true, "net_moment_μB_per_formula_unit": 3.3, "magnetisation_T": 0.39, "site_moments_μB": {"Ta": -0.11, "Ni1": 0.54, "Ni2": 0.76, "Ni3": 0.54, "Rh": 0.32}, "spin_polarisation_at_fermi_level_percent": -56, "with_spin_orbit": {"sizes_of_spin_moments_μB": {"Ni": {"from": 0.54, "to": 0.76}, "Rh": 0.33}, "net_spin_moment_μB_per_formula_unit": 3.36}, "without_it_on_the_same_k_points": {"sizes_of_spin_moments_μB": {"Ni": {"from": 0.54, "to": 0.77}, "Rh": 0.33}, "net_spin_moment_μB_per_formula_unit": 3.38}, "list_of_orders": [{"order": "parallel spins", "energy_meV_per_magnetic_atom": 0}, {"order": "spins opposed in none of the Ni2–Ni2 pairs at 2.61 Å and all at 3.59 Å (0.6 μB on only 2/5 of the Ni and no moment on Rh)", "energy_meV_per_magnetic_atom": 33}, {"order": "spins opposed in all of the Ni2–Ni2 pairs at 2.61 Å and all at 3.59 Å (0.5 μB on only 2/5 of the Ni and no moment on Rh)", "energy_meV_per_magnetic_atom": 37}]}, "structure": {"cell": {"a": 5.225, "b": 10.458, "c": 3.591}, "sites": [["Ta", "2a", 0, 0, 0], ["Ni", "2c", 0, 0.5, 0], ["Ni", "4g", 0.0072, 0.2485, 0], ["Ni", "4h", 0.2377, 0.6284, 0.5], ["Rh", "4h", 0.249, 0.3724, 0.5]], "relaxed_in": "r²SCAN", "starting_structure": "a calculated one from the Alexandria database"}, "ground_state": {"method": "r²SCAN", "program": "dft", "energy_above_hull_meV_per_atom": 89}, "notes_on_the_results": {"notes": ["By their coarse meshes of k-points, the list's energies can be several meV off.", "The polarisation is averaged over about 0.1 eV, and is negative since it favours the minority spin.", "This is the lowest state found from 40 collinear starts. The list's distances and energies, per Ni, are from rougher runs with fewer k-points, on the structure relaxed from parallel spins. With the two compared states relaxed and with the full k-points, the best other state lies 30 meV per Ni higher. The list leaves out further states, from +40 up."]}}